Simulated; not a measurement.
{"formula": "ThPd2Si2", "space_group": "I4/mmm", "property": "Raman spectrum", "method": {"name": "harmonic modes at Γ, from force constants by perturbation theory in r²SCAN", "program": "The DFT code, with our own scripts for the modes and their symmetries", "known_error": "In our tests on 8 metals, half of 23 measured Raman lines were met within 2.1%, but three were 13 to 15% off."}, "notes": ["Only a few kinds of bond are examined in naming a mode's motion, so it may also stretch others.", "The lines' areas aren't calculated.", "The k-points can move a metal's low modes far: in our tests a denser mesh raised one by half in one metal, and made a large imaginary one real in another.", "The vibrations are calculated without spin–orbit coupling, which can shift them with such heavy atoms."], "caution": "Some of these results are doubtful; see the notes after them.", "structure": {"cell": {"a": 4.224, "c": 10.006}, "sites": [["Th", "2a", 0, 0, 0], ["Pd", "4d", 0, 0.5, 0.25], ["Si", "4e", 0, 0, 0.3815]], "relaxed_in": "r²SCAN", "starting_structure": "a calculated one from the Materials Project"}, "values": {"lines_allowed_by_symmetry": 4, "strongest_line_cm-1": null, "strongest_line_percent_of_area": null, "strongest_line_efficiency_1e-9_per_cm_per_sr": null, "total_efficiency_1e-9_per_cm_per_sr": null, "lines": [{"frequency_cm-1": 86, "symmetry": "B1g", "kinetic_energy_and_motion": "Pd 100%"}, {"frequency_cm-1": 114, "symmetry": "Eg", "kinetic_energy_and_motion": "Pd 91%"}, {"frequency_cm-1": 299, "symmetry": "Eg", "kinetic_energy_and_motion": "Si 91%; stretches Pd–Si"}, {"frequency_cm-1": 414, "symmetry": "A1g", "kinetic_energy_and_motion": "Si 100%; stretches Si–Si and Pd–Si"}], "optical_modes_by_where_symmetry_allows_them": {"Raman": "A1g + B1g + 2Eg", "infrared": "2A2u + 2Eu"}}, "ground_state": {"method": "r²SCAN", "program": "dft", "energy_above_hull_meV_per_atom": 0, "magnetic_order": "none"}, "notes_on_the_results": {"notes": ["In r²SCAN the crystal has no gap, so any laser would be in resonance.", "A separate calculation of its harmonic spectrum, by frozen waves, found no imaginary mode at its own wavevectors.", "The remaining notes are on the crystal's structure and ground state.", "Learned potentials relaxed some other structures of this formula and put them higher, and DFT didn't calculate them, so one may still be lower."]}, "run_times": {"this_property": ["r²SCAN DFPT Γ-point phonons with their ground state (5 atoms, 972 k-points): 1.8 min on 16 vCPUs (Intel Xeon)."]}}